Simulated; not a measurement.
{"formula": "Ga5As3Se3", "space_group": "Pmm2", "property": "point defect", "of": {"defect": "Ga vacancy", "site": ["Ga", "1a", 0, 0, 0]}, "method": {"name": "r²SCAN+rVV10 supercell at one k-point, searched from several starting structures in PBEsol, corrected for its size, and set against HSE06's band edges", "program": "VASP 6.6.1, with our DFT code for the band edges and the permittivity, and pydefect 0.10.1 for the correction"}, "notes": ["Charges from +1 to −3 were calculated, in a supercell of 55 atoms whose images lie 9.7 Å apart. There, at one mean-value k-point, away from Γ, VASP relaxed 21 defect structures with PBEsol, and then, with r²SCAN+rVV10, the best at each charge that the defect held. A relaxation stops, often at its first step in the second functional, once it is predicted to gain under 4 meV more in the first or 8 meV in the second, and that gain is counted. One that runs out of steps may have up to 50 meV left. The size correction (after Kumagai and Oba) uses a static permittivity of 11.1 to 12.8 by axis. Of three sites it is on the one that is lowest at a charge of −3, by 0.15 and 0.91 eV in PBEsol. Its other charges were started only there, and on another site its levels may differ."], "caution": "Some of these results are doubtful; see the notes after them.", "structure": {"cell": {"a": 3.932, "b": 11.768, "c": 5.62}, "sites": [["Ga", "1a", 0, 0, 0], ["Ga", "2g", 0, 0.3419, 0.0079], ["Ga", "2h", 0.5, 0.1695, 0.5033], ["As", "1c", 0.5, 0, 0.2541], ["As", "2g", 0, 0.1718, 0.7573], ["Se", "1b", 0, 0.5, 0.7553], ["Se", "2h", 0.5, 0.3454, 0.2768]], "relaxed_in": "r²SCAN+rVV10", "starting_structure": "a calculated one, made by putting other elements into a structure from the Materials Project or the Crystallography Open Database and relaxing it with the learned potential PET-OMat"}, "values": {"host_band_gap_eV": 1.47, "stable_charges": [1, -3], "further_charges_may_be_stable": true, "transition_levels": [{"charges": "+1/-3", "above_valence_band_eV": 0.39, "below_conduction_band_eV": 1.08}], "formation_energy_with_fermi_level_at_valence_band_top_eV": {"+1": 2.41, "0": 3.04, "-1": 3.25, "-3": 3.98}, "formation_energy_with_fermi_level_in_mid_gap_eV": 1.78, "growth_for_these_energies": {"favours_the_defect": "most", "chemical_potentials_from_elements_at_0_K_eV": {"Ga": -0.88}, "in_equilibrium_with": ["the phases into which the crystal would decompose, in its place", "elemental As", "solid GaAs from the Materials Project"]}, "opposite_growth": {"chemical_potentials_from_elements_at_0_K_eV": {"Ga": -0.59}, "in_equilibrium_with": ["the phases into which the crystal would decompose, in its place", "solid Ga₂Se₃ from the Materials Project", "solid GaSe from the Materials Project"], "adds_to_formation_energy_eV": 0.29}, "capture_of_a_carrier": {"charge_before": 1, "captures": "electron", "zero_phonon_line_eV": 0.84, "relaxation_energy_eV": 0.62, "mean_phonon_energy_meV": 8, "huang_rhys_factor": 72.9, "classical_barrier_to_nonradiative_capture_eV": 0.02, "emission_peak_if_radiative_eV": null, "emission_width_at_300_K_eV": null}}, "ground_state": {"method": "r²SCAN+rVV10", "program": "our DFT code", "energy_above_hull_meV_per_atom": 7, "magnetic_order": "none"}, "notes_on_the_results": {"notes": ["Aligned by the mean electrostatic potential, HSE06's valence-band top lies 0.28 eV below r²SCAN+rVV10's, and its conduction-band bottom 0.26 eV above r²SCAN+rVV10's, whose gap is 0.93 eV with the supercell's settings. Unless it is said below, a deep level stays put while those edges move, so its depth changes by that edge's shift.", "The level (+1/−3) is where those two charges cross, but the charge −2 may be stable between them, since no state was found that holds its hole, but with a calculated band mass of 0.79 free-electron masses that would be bound too tightly for a hydrogen-like model. Whatever that state's energy, the charges −1 and −3 cross 0.37 eV above the valence-band top and 1.10 eV below the conduction-band bottom. The charge of +1 may not be stable at all, since the state at a charge of −2 may lie lower.", "At a charge of −3, its 4 nearest As (at first 2.43 Å away) move about 0.3 Å inwards. At a charge of +1, one As atom nearby moves 2.3 Å, into the empty site, and then has 3 As at 2.47 to 2.50 Å.", "At a charge of −1 it or the atoms near it can rearrange, but the best such structure that was found misses being stable by 0.05 eV where it comes nearest: one As atom nearby moves 1.7 Å towards the site, and then has 2 As at 2.52 Å and 1 Ga at 2.63 Å.", "These energies put the crystal 7 meV per atom above its competing phases of other formulas, which is within the functional's error, so it is taken as level with them, which narrows the chemical potentials' range or fixes them.", "At a charge of +1 the defect can capture an electron from the conduction-band bottom, which frees 0.84 eV. The atoms then move, by 6.8 amu^½ Å in mass-weighted distance, and give 0.62 eV to phonons, so the emission peaks at 0.22 eV. Of that relaxation, 0.04 eV is the correction for the cell's size, mostly for the ions' polarisation beyond it. The motion and its forces are only those within the cell. By the forces that set off that motion, the phonons' mean energy is 8 meV, and so the Huang–Rhys factor is 73. That makes the band 0.17 eV wide at half its height in the cold, and 0.42 eV at 300 K. The two states' parabolas cross 0.02 eV up, which is the classical barrier to capture without light. Any error in HSE06's gap passes into these energies. This capture is at the level (+1/0), 0.63 eV above the valence-band top and 0.84 eV below the conduction-band bottom. That isn't among the levels above, since the state at a charge of 0 misses being stable by 0.23 eV where it comes nearest. In that state, with one unpaired electron and 36% of the atoms' spin on one Ga, one As atom nearby moves 2.2 Å, into the empty site, and then has 3 As at 2.48 to 2.58 Å. Stiff modes rule the phonons' mean energy, so the Huang–Rhys factor is a lower bound. By these energies so much of what the capture frees goes to phonons that it would hardly give light, so its peak and width are only for information. In our tests in GaN, this method's emission peaks were 0.15 to 0.9 eV too low.", "At a charge of +1 at least one starting structure didn't settle, or rearranged the whole cell, and is left out. At a charge of −1 or above, the vacancy's holes can bond the anions around it in many ways. So further starting structures brought those anions together, or moved one towards the empty site. The most promising new structures, if any, were also relaxed in r²SCAN+rVV10, and count where it finds them clearly lower. A still lower one isn't ruled out.", "These further numbers aren't settled. By r²SCAN+rVV10's own states, at +1, 0, −1 and −3, (+1/−3) lies 0.39 eV above the valence-band top. With a calculated band mass of 0.79 free-electron masses, a hydrogen-like model would bind the hole at a charge of −2 by roughly 0.71 eV, though it doesn't hold for so tight an orbit.", "With the Fermi level less than 0.14 eV below the conduction-band bottom its energy is below zero, so it would form until it had pushed the Fermi level back.", "The size correction reaches 1.6 eV, so the energy at a charge of −3 is less sure. At a charge of +1 it has in effect become As on Ga's site beside a vacancy of As. No barrier to that change was calculated, so a plain vacancy may persist, with other levels. Only the nearest neighbours are listed, so longer bonds may be left out.", "The remaining notes are on the crystal's structure and ground state.", "At its size, the gap in r²SCAN+rVV10 is typically 20 to 40% too narrow, by our tests, and can be under half the real one."], "on_the_method": {"known_error": "This sort of defect wasn't checked systematically, but donors' levels deeper than 0.1 eV were 0.4 eV from measured ones on average, and anion vacancies' 0.6 eV; formation energies were 0.5 eV off for Schottky and Frenkel pairs, nearly all in halides, and a like calculation of neutral oxygen vacancies was 0.8 eV off."}}, "run_times": {"this_property": ["Our DFT code, r²SCAN single point, 2 runs (11 atoms): 19 s (32 k-points) and 36 s (140 k-points) on 4 vCPUs (AMD EPYC).", "Our DFT code, r²SCAN single point with band energies (11 atoms, 100 k-points, bands at 118 k-points): 21 s on 16 vCPUs (AMD EPYC).", "Our DFT code, r²SCAN single point with band energies (11 atoms, 100 k-points, bands at 26 k-points): 25 s on 4 vCPUs (AMD EPYC).", "Our DFT code, HSE06 single point with band energies (11 atoms, 64 k-points, bands at 1 k-point): 3.2 min on 16 vCPUs (Intel Xeon).", "Our DFT code, r²SCAN single point with band energies (11 atoms, 72 k-points, bands at 4 k-points): 24 s on 4 vCPUs (Intel Xeon).", "Our DFT code, r²SCAN DFPT Γ-point phonons, permittivity and Born charges with their ground state (11 atoms, 100 k-points, further k-points of its own for the field's response): 3.0 min on 16 vCPUs (Intel Xeon).", "pydefect, finite-size charge corrections, 23 runs: 1 to 3 s each on 4 vCPUs, summing to 42 s.", "Its runs, timed or not, include those on the perfect crystal, and any on an element, but not those behind its hull of competing phases."]}}